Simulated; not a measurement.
{"formula": "KCdPuCl6", "space_group": "P-31c", "property": "Bader charges", "method": {"name": "r²SCAN+U (U = 1 eV on Pu), with Bader's analysis of the density", "program": "our DFT code", "known_error": "In our tests on over 100 crystals, our DFT code's and VASP's mean charges of an element differed by 0.01 e in the median, and by about 0.3 e at most, in perchlorates, where our DFT code's match a calculation with all the electrons."}, "notes": ["A Bader charge is not an oxidation state: in a salt it's usually smaller, and in an alloy it also counts how the atoms share the space.", "Our own script averages the atoms' charges, and gives any maximum of the density on a bond between two like atoms of a non-metal or metalloid to those atoms.", "The values leave out spin–orbit coupling.", "The remaining notes are on the crystal's structure and ground state.", "With spin–orbit coupling a gap in r²SCAN+U is usually too narrow, so it needn't be nearer the real one than the gap without.", "r²SCAN+U can choose the wrong magnetic order, or give one to a crystal that really has none."], "caution": "The crystal's structure or ground state is in some doubt; see the notes after the results.", "structure": {"cell": {"a": 7.001, "c": 13.431}, "sites": [["K", "2b", 0, 0, 0], ["Cd", "2c", "1/3", "2/3", 0.25], ["Pu", "2d", "2/3", "1/3", 0.25], ["Cl", "12i", 0.0106, 0.3704, 0.1376]], "relaxed_in": "r²SCAN+U (U = 1 eV on Pu)", "starting_structure": "a calculated one from the Alexandria database"}, "values": {"mean_charges_e": {"K": 0.89, "Cd": 1.24, "Pu": 2.08, "Cl": -0.7}, "mean_basin_volumes_Å3": {"K": 22.6, "Cd": 16.0, "Pu": 20.7, "Cl": 35.7}}, "ground_state": {"method": "r²SCAN+U", "program": "our DFT code", "energy_above_hull_meV_per_atom": 28, "magnetic_order": "ferromagnetic", "kind_of_order_is_decided_in_this_method": false}, "notes_on_the_results": {"notes": ["The basins leave out 4% of the cell, where the density is under 0.001 electrons per bohr³.", "The remaining notes are on the crystal's structure and ground state.", "The ground state's moments on plutonium are the spins alone, without the orbital moments that spin–orbit coupling brings. The real moments on plutonium, and their order, may be quite different, or they may vanish.", "The magnetic order is undecided, since the lowest states are too close to rank with confidence.", "An order of the f orbitals strains the crystal by up to 0.3% and shifts atoms by up to 0.02 Å, which is averaged out in the structure that is given."]}, "run_times": {"this_property": ["Our DFT code, r²SCAN+U single point with Bader charges (18 atoms, 75 k-points, spin-polarised): 2.0 min on 16 vCPUs (Intel Xeon)."]}}